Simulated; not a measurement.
{"formula": "CsRb2KSb2O5", "space_group": "Cm", "property": "refractive index and optical absorption", "method": {"name": "r²SCAN by independent particles, moved to HSE06's gap, without excitons, local fields, phonons or spin–orbit coupling", "program": "dft", "known_error": "In our tests on 54 crystals with direct gaps over 1.2 eV, it missed the refractive index measured below the gap by 3% on average, while Abbe numbers were about a quarter too high, and absorption near the edge was often only half the measured."}, "notes": ["If p, d or f levels of Sb form a band edge, spin–orbit coupling mixes them, which can brighten a weak or forbidden transition, though not one that parity forbids, and can shrink the spread between polarisations.", "The onsets share the error of HSE06's gap. In our tests on 31 oxides and halides of Zn, Cd, Ga, In, Ge, Sn or Sb, HSE06's gap was nearly always narrower than the measured one, by 0.55 eV on average.", "The remaining notes are on the crystal's structure and ground state.", "The gap in r²SCAN is typically 20 to 30% too narrow, by our tests."], "structure": {"cell": {"a": 10.201, "b": 6.673, "c": 7.893, "beta": 98.18}, "sites": [["Cs", "2a", 0, 0, 0], ["Rb", "2a", 0.3286, 0, 0.362], ["Rb", "2a", 0.6602, 0, 0.6522], ["K", "2a", 0.9922, 0, 0.5011], ["Sb", "2a", 0.3596, 0, 0.8337], ["Sb", "2a", 0.6535, 0, 0.1986], ["O", "2a", 0.5445, 0, 0.9659], ["O", "4b", 0.0785, 0.2793, 0.3061], ["O", "4b", 0.3855, 0.2204, 0.6872]], "relaxed_in": "r²SCAN", "starting_structure": "a calculated one from the Open Quantum Materials Database"}, "values": {"refractive_index_at_long_wavelengths": 1.78, "electronic_permittivity": 3.15, "refractive_index_at_589_nm": 1.83, "refractive_index_at_589_nm_by_polarisation": {"at 19° from a": 1.77, "along b": 1.85, "at 27° from c": 1.86}, "birefringence_at_long_wavelengths": 0.069, "birefringence_at_589_nm": 0.089, "abbe_number": 19, "onset_of_direct_absorption_at_1_per_μm_eV": 3.94, "onset_above_band_gap_eV": 0.03, "onset_of_direct_absorption_at_10_per_μm_eV": 4.16, "direct_absorption_at_589_nm_per_μm": 0, "efficiency_of_an_ideal_solar_cell_0.5_μm_thick_by_direct_absorption_percent": 0.1}, "ground_state": {"method": "r²SCAN", "program": "dft", "energy_above_hull_meV_per_atom": 14, "magnetic_order": "none"}, "notes_on_the_results": {"notes": ["Every transition is moved up by 0.72 eV, which makes the least direct gap 3.91 eV, as in HSE06. That is also its band gap.", "The transition across r²SCAN's least direct gap, at Γ, is weak: its Kane energy 2|p|²/m is 0.61 eV, as a mean over polarisations. The first transition at that point whose mean Kane energy is 1 eV or more lies 1.73 eV higher.", "Some polarisation reaches 1 per μm at 3.91 eV, and at 4.13 eV all of them do, a spread of 0.23 eV. The first polarisation lies nearly perpendicular to the ab plane and the last at 16° from a, 82° apart.", "Up to 11 eV, the mean ε₂, smoothed by 0.1 eV, has peaks of 2.7 at 4.4 eV, 2.2 at 5.3 eV, 2.7 at 7.5 eV and 3.4 at 8.5 eV."]}, "run_times": {"this_property": ["HSE06 single point with band energies (11 atoms, 18 k-points, bands at 5 k-points): 11 s on 16 vCPUs (AMD EPYC).", "r²SCAN single point with independent-particle optics (11 atoms, 72 k-points, 36-point k-mesh for the optics, 98 bands, k·p interpolation between the k-points): 54 s on 4 vCPUs (Intel Xeon).", "r²SCAN single point with independent-particle optics (11 atoms, 72 k-points, 1 k-point for the optics, 23 empty bands): 19 s on 4 vCPUs (AMD EPYC).", "Together these used 7.8 vCPU-minutes."]}}